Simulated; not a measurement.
{"formula": "Sr3Rh4Sn4", "space_group": "I-43m", "property": "Bader charges", "method": {"name": "r²SCAN, with Bader's analysis of the density", "program": "our DFT code", "known_error": "In our tests on over 100 crystals, our DFT code's and VASP's mean charges of an element differed by 0.01 e in the median, and by about 0.3 e at most, in perchlorates, where our DFT code's match a calculation with all the electrons."}, "notes": ["A Bader charge is not an oxidation state: in a salt it's usually smaller, and in an alloy it also counts how the atoms share the space.", "Our own script averages the atoms' charges, and gives any maximum of the density on a bond between two like atoms of a non-metal or metalloid to those atoms.", "Electrons between the atoms, as in an electride, count as an atom's unless the density has a maximum there.", "The values leave out spin–orbit coupling."], "structure": {"cell": {"a": 8.111}, "sites": [["Sr", "6b", 0, 0.5, 0.5], ["Rh", "8c", 0.1267, 0.1267, 0.1267], ["Sn", "8c", 0.3097, 0.3097, 0.3097]], "relaxed_in": "r²SCAN", "starting_structure": "a calculated one, made by putting other elements into a structure from the Materials Project or the Crystallography Open Database and relaxing it with the learned potential PET-OMat"}, "values": {"mean_charges_e": {"Sr": 1.37, "Rh": -0.91, "Sn": -0.12}, "mean_basin_volumes_Å3": {"Sr": 20.4, "Rh": 23.1, "Sn": 28.3}}, "ground_state": {"method": "r²SCAN", "program": "our DFT code", "energy_above_hull_meV_per_atom": 0, "magnetic_order": "none"}, "run_times": {"this_property": ["Our DFT code, r²SCAN single point with Bader charges (11 atoms, 7×7×7 k-mesh): 28 s on 4 vCPUs (AMD EPYC)."]}}